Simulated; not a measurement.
{"formula": "WN2", "space_group": "P6_422", "property": "orbital make-up of the electronic states", "method": {"name": "r²SCAN, with Löwdin's projections of the states", "program": "our DFT code", "known_error": "In our tests on 61 crystals, our DFT code and VASP agreed within 0.05 eV on a centre and 1 point on a share nine times in ten, but another choice of orbitals often changes a share by 10 to 60% of itself, and typically moves a centre by 0.1 eV, or by 0.3 for an early metal's d and 0.7 for a metal's p."}, "notes": ["Our DFT code projects the states on free atoms' orbitals, made orthogonal by Löwdin's method, and our own script averages over energy, so counts and shares are approximate.", "A shell's centre is the mean energy of the middle 80% of its filled states, over all its element's atoms, and its marks are the means around their 10% and 90% points. Its count includes its share of the bonds, so a formally empty shell has one too.", "What a shell has below the lowest energy that is counted, as in the 2s bands of N, O and F, is left out, so its count can be short.", "Energies are from the valence-band top, and states are counted down to −12 eV. A shell may have gaps between its marks, so its centre is a mean and needn't be a level. Weight in a distant band can pull a mark far out, and the centre too.", "The shares of the highest filled and the lowest empty state are means over any states that are degenerate with them. Those within 0.3 eV can differ, since a flatter band nearby can outweigh that state.", "The rest of the states lies in shells that aren't named, such as most elements' outer s, or in no orbital, as between the atoms. Most metals' empty p shells aren't projected on, so their neighbours' counts and shares take in part of that weight.", "These states are calculated without spin–orbit coupling, which would split W 5d.", "The remaining notes are on the crystal's structure and ground state.", "The gap in r²SCAN is typically 20 to 30% too narrow, by our tests."], "caution": "The crystal's structure or ground state is in some doubt; see the notes after the results.", "structure": {"cell": {"a": 5.807, "c": 6.391}, "sites": [["W", "3c", 0.5, 0, 0], ["N", "6j", 0.2112, 0.4224, 0.5]], "relaxed_in": "r²SCAN", "starting_structure": "a calculated one from the Materials Project"}, "values": {"filled_shells": {"W 5d": {"electrons_per_atom": 3.4, "centre_eV": -3.97, "lower_mark_eV": -5.0, "upper_mark_eV": -1.8}, "N 2p": {"electrons_per_atom": 4.0, "centre_eV": -2.77, "lower_mark_eV": -5.0, "upper_mark_eV": -0.5}}, "shares_within_0.3_eV_of_the_valence_band_top_percent": {"N 2p": 94, "W 5d": 4, "the rest": 2}, "shares_within_0.3_eV_of_the_conduction_band_bottom_percent": {"W 5d": 91, "N 2p": 8, "the rest": 1}, "shares_of_the_highest_filled_state_percent": {"N 2p": 99, "the rest": 1}, "shares_of_the_lowest_empty_state_percent": {"W 5d": 100}}, "ground_state": {"method": "r²SCAN", "program": "our DFT code", "energy_above_hull_meV_per_atom": 173, "magnetic_order": "none"}, "notes_on_the_results": {"notes": ["The remaining notes are on the crystal's structure and ground state.", "Another structure of this formula, one from the Materials Project in space group P6_3/mmc, lies 66 meV per atom below the crystal."]}, "run_times": {"this_property": ["Our DFT code, r²SCAN single point with density of states (9 atoms, 100 k-points, 1,089-point k-mesh for the density of states): 9 s on 16 vCPUs (AMD EPYC)."]}}